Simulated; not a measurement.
{"series": "added F (1 for each (1×1) cell), on bare fcc (110) faces of the class: metal", "what_changes": "the material, and with it the slab's cell and thickness", "about": "These values are gathered from the members' own records, and the series may have further members that aren't given here. A pair of members is compared in the methods that have both. The methods disagree on it if two put it in opposite orders, each by more than any stated margin, and it's otherwise too close to tell if one is within that margin. Signs are counted likewise. A percentage is null where the mean size is within the margin. Agreement between methods doesn't show that they're right.", "quantities": [{"quantity": "the mean energy of 1/2 F₂(g) → F(surface), in eV", "methods_and_checks": ["r²SCAN+rVV10, on the lowest structures that a search on learned potentials and DFT's relaxations found. A mean or a change counts from the starting surface. RPBE and rev-vdW-DF2 are single points on the r²SCAN+rVV10 structures and lattice, and of those only rev-vdW-DF2 has dispersion. The cell keeps the untreated lattice, so a modified layer can be strained. Energies have no zero-point, thermal or spin–orbit terms, and none is a barrier. Against measurements, r²SCAN+rVV10 overbound atoms on metals by a mean 12% of their bonds (28% for halogens), where RPBE erred by 5%, and its shifts of levels were off by 38%. Both missed our marks."], "members": [{"member": "bare Al(110), at 8.9 per nm²", "note": "Back bonds broken in the cell: 14. Added atoms that lie beneath a neighbour: 4. Atoms other than H, N, O, S and halogens that lie over 1.2 Å from the starting places that they best match: 2 Al (up to 5.1 Å; 2 lifted by over 1.5 Å, and at most 2.9). New bonds among the surface's own atoms: 1 Al–Al.", "r²SCAN+rVV10": -4.78, "RPBE": -4.26, "rev-vdW-DF2": -4.55}, {"member": "bare Cu(110), at 11.2 per nm²", "note": "Back bonds broken in the cell: 11. Added atoms that lie beneath a neighbour: 0. Atoms other than H, N, O, S and halogens that lie over 1.2 Å from the starting places that they best match: 2 Cu (up to 4.5 Å; 1 lifted by over 1.5 Å, and at most 1.6). New bonds among the surface's own atoms: 4 Cu–Cu. A structure with no broken back bond, and no added atom beneath a neighbour, is within 0.01 eV for each added atom, which is too near to rank.", "r²SCAN+rVV10": -3.14, "RPBE": -2.48, "rev-vdW-DF2": -2.8}], "agreement": {"margin": 0.03, "all methods": {"on_each_member's_sign": {"agree": 2, "disagree": 0}, "on_each_pair's_order": {"agree": 1, "disagree": 0}}, "RPBE against r²SCAN+rVV10": {"on_each_member's_sign": {"agree": 2, "disagree": 0}, "on_each_pair's_order": {"agree": 1, "disagree": 0}, "mean_difference": 0.59, "mean_absolute_difference_as_percent_of_the_mean_size": 14.9, "mean_absolute_difference_in_changes_between_members_as_percent_of_their_mean_size": 8.5}, "rev-vdW-DF2 against r²SCAN+rVV10": {"on_each_member's_sign": {"agree": 2, "disagree": 0}, "on_each_pair's_order": {"agree": 1, "disagree": 0}, "mean_difference": 0.285, "mean_absolute_difference_as_percent_of_the_mean_size": 7.2, "mean_absolute_difference_in_changes_between_members_as_percent_of_their_mean_size": 6.7}}}, {"quantity": "the change of the work function, in eV", "methods_and_checks": ["r²SCAN+rVV10, on the lowest structures that a search on learned potentials and DFT's relaxations found. A mean or a change counts from the starting surface. RPBE and rev-vdW-DF2 are single points on the r²SCAN+rVV10 structures and lattice, and of those only rev-vdW-DF2 has dispersion. The cell keeps the untreated lattice, so a modified layer can be strained. Energies have no zero-point, thermal or spin–orbit terms, and none is a barrier. Against measurements, r²SCAN+rVV10 overbound atoms on metals by a mean 12% of their bonds (28% for halogens), where RPBE erred by 5%, and its shifts of levels were off by 38%. Both missed our marks. A rebuilt layer's shift of levels depends on the structure that its search ended in, which all the methods share. In 76 such layers a second search moved it by a mean 22% (0.24 eV) in r²SCAN+rVV10, and by up to 2 eV, with a change of sign. It moved 78 plain overlayers' shifts by a mean 4%, and seven of those by 0.05 to 0.5 eV."], "members": [{"member": "bare Al(110), at 8.9 per nm²", "r²SCAN+rVV10": 1.36, "RPBE": 1.33, "rev-vdW-DF2": 1.34}, {"member": "bare Cu(110), at 11.2 per nm²", "r²SCAN+rVV10": 1.37, "RPBE": 1.3, "rev-vdW-DF2": 1.33}], "agreement": {"margin": 0.03, "all methods": {"on_each_member's_sign": {"agree": 2, "disagree": 0}, "on_each_pair's_order": {"agree": 0, "disagree": 0, "too_close_to_tell": 1}}, "RPBE against r²SCAN+rVV10": {"on_each_member's_sign": {"agree": 2, "disagree": 0}, "on_each_pair's_order": {"agree": 0, "disagree": 0, "too_close_to_tell": 1}, "mean_difference": -0.05, "mean_absolute_difference_as_percent_of_the_mean_size": 3.7, "mean_absolute_difference_in_changes_between_members_as_percent_of_their_mean_size": null}, "rev-vdW-DF2 against r²SCAN+rVV10": {"on_each_member's_sign": {"agree": 2, "disagree": 0}, "on_each_pair's_order": {"agree": 0, "disagree": 0, "too_close_to_tell": 1}, "mean_difference": -0.03, "mean_absolute_difference_as_percent_of_the_mean_size": 2.2, "mean_absolute_difference_in_changes_between_members_as_percent_of_their_mean_size": null}}}]}